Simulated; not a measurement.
{"formula": "EuPO4", "space_group": "P2_1/c", "property": "relaxed structure and ground state", "method": {"name": "r²SCANh", "program": "dft", "in_general": "The crystal is relaxed with density functional theory in a plane-wave PAW code, using r²SCANh, a hybrid of r²SCAN with a tenth of exact exchange, with spin. DFT starts from a learned potential's guess (PET-MAD or PET-OMat) where that lies near the starting structure, and from the starting structure too where the guess goes far. A few collinear magnetic orders are tried wherever a moment survives, and the relaxation keeps the starting symmetry unless such an order lowers it. All this is at 0 K, for perfectly ordered crystals, without zero-point energy, spin–orbit coupling, a Hubbard U or long-range dispersion forces. Here r²SCAN relaxes each crystal first and searches its magnetic orders. r²SCANh then relaxes it again on a coarser k-mesh, and its energy is corrected to the usual mesh by the change that r²SCAN shows between the two. That leaves an error of about 2 meV per atom in an insulator, and up to 20 in a metal. Where both functionals give a crystal no moments and a gap of over 0.15 eV, and r²SCAN shows that the coarser mesh displaces its structure, that is corrected in the same way."}, "notes": ["Eu's 4f electrons are in the valence. Functionals often place such levels poorly, and we haven't tested r²SCANh on them."], "caution": "Some of these results are doubtful; see the notes after them.", "values": {"volume_Å3_per_atom": 11.75, "density_g_per_cm3": 5.82, "formation_energy_eV_per_atom": -3.011, "band_gap_eV": 1.81, "least_direct_gap_eV": 1.81, "magnetic_order": "ferromagnetic", "net_spin_moment_μB_per_formula_unit": 6.0, "largest_atomic_spin_moment_μB": 5.95}, "structure": {"cell": {"a": 6.341, "b": 6.879, "c": 8.022, "beta": 126.29}, "sites": [["Eu", "4e", 0.1851, 0.1579, 0.2802], ["P", "4e", 0.3104, 0.6625, 0.1971], ["O", "4e", 0.1198, 0.6641, 0.6168], ["O", "4e", 0.1879, 0.5048, 0.2498], ["O", "4e", 0.3399, 0.6031, 0.0276], ["O", "4e", 0.4087, 0.2121, 0.1218]], "relaxed_in": "r²SCANh", "starting_structure": "a measured one from the Crystallography Open Database", "before_relaxation": {"space_group": "P2_1/c", "cell": {"a": 6.349, "b": 6.862, "c": 8.017, "beta": 126.26}, "sites": [["Eu", "4e", 0.1839, 0.156, 0.2815], ["P", "4e", 0.3101, 0.6615, 0.1971], ["O", "4e", 0.1184, 0.665, 0.6167], ["O", "4e", 0.1896, 0.5012, 0.2487], ["O", "4e", 0.3373, 0.6022, 0.0257], ["O", "4e", 0.4085, 0.2135, 0.1204]]}}, "measured": ["Measured at an unlisted temperature: a = 6.349 Å, b = 6.862 Å, c = 8.017 Å and β = 126.26° (Ni et al., American Mineralogist 80, 21, 1995; COD 9001652). The relaxed volume is 0.1% larger. In the measured cell, the relaxed fractional coordinates put every atom within 0.03 Å of its measured place."], "notes_on_the_results": {"notes": ["Relaxed EuPO₄: space group P2_1/c, 24 atoms in the primitive cell, 11.75 Å³ per atom, 5.82 g/cm³", "Neighbours: Eu has 9 O at 2.39 to 2.79 Å [1 more O at 3.19 Å]. P has 4 O (3 at 1.53 and 1 at 1.54 Å). O1 has 1 P at 1.54 Å and 3 Eu (1 at 2.48, 1 at 2.57 and 1 at 2.79 Å). O2 has 1 P at 1.53 Å and 2 Eu at 2.40 and 2.47 Å. O3 has 1 P at 1.53 Å and 2 Eu at 2.41 and 2.47 Å. O4 has 1 P at 1.53 Å and 2 Eu at 2.39 and 2.43 Å. The shortest Eu–P distance is 3.09 Å.", "Formation energy: −3.011 eV per atom, from distorted bcc Eu (space group Cmme, antiferromagnetic in the lowest state that our search found in r²SCANh), black P (space group Cmce; measured enthalpies start from red P or else from white P, which lies higher) and O₂ molecules.", "A moment of about 6 μB marks Eu as trivalent, or nearly so. The real trivalent ion has no moment in its ground state, since its orbital moment, which is left out here, cancels its spin. Functionals also tend to put its one empty majority-spin 4f level too low, which can make a gap far too narrow.", "Magnetism: ferromagnetic, with a net moment of 6.00 μB per formula unit (μ₀M = 0.992 T). The moments within atomic spheres, whose radii are about 0.4 of each atom's shortest bond and so grow with it, are Eu 5.95 μB. r²SCAN searched the magnetic orders from 13 collinear starts, and its best with opposed spins was then relaxed in r²SCANh too. In r²SCANh that lies 0.2 meV per Eu above parallel spins, which is too little to rank them. In r²SCAN itself, the best order with opposed spins lies 2.2 meV per Eu above parallel spins.", "r²SCAN had relaxed the crystal to 11.89 Å³ per atom.", "Band gap (r²SCANh): 1.81 eV, direct, at the zone-boundary point k = (0.5, 0, 0). Both edges belong to the majority spin. On this structure r²SCAN's gap is 0.39 eV, from a point near k = (0.33, 0, 0.23) to the zone-boundary point k = (0.5, 0.5, 0), and its least direct gap within one spin is 0.41 eV. Here k is in the reciprocal axes of the conventional cell."], "on_the_method": {"caveats": ["A moment of about 6 μB marks Eu as trivalent, or nearly so. The real trivalent ion has no moment in its ground state, since its orbital moment, which is left out here, cancels its spin. Functionals also tend to put its one empty majority-spin 4f level too low, which can make a gap far too narrow."]}}, "run_times": {"this_calculation": ["The learned potential PET-OMat, first guess at the structure, which DFT may not use (24 atoms): 8 s on 4 vCPUs (AMD EPYC).", "r²SCAN single point, 2 runs (24 atoms, spin-polarised): 16 s (24 k-points) and 23 s (36 k-points) on 4 vCPUs (AMD EPYC).", "r²SCAN single point, 21 runs (spin-polarised): from 8 s (24 atoms, 40 k-points, light settings) to 57 s (48 atoms, 72 k-points) on 16 vCPUs, summing to 6.6 min.", "r²SCAN relaxation (24 atoms, 72 k-points, spin-polarised, 6 steps): 55 s on 16 vCPUs (Intel Xeon).", "r²SCANh single point, 2 runs (24 atoms, spin-polarised): 66 s (24 k-points) and 70 s (30 k-points) on 16 vCPUs (Intel Xeon).", "r²SCANh single point (48 atoms, 12 k-points, spin-polarised): 69 s on 32 vCPUs (Intel Xeon).", "PBEsol+U single point, 4 runs (spin-polarised): from 10 s (24 atoms, 12 k-points) to 23 s (48 atoms, 8 k-points) on 4 vCPUs (AMD EPYC), summing to 61 s.", "PBEsol+U search for the lowest filling of the orbitals (24 atoms, 12 k-points, spin-polarised, light settings): 2.0 min on 4 vCPUs (AMD EPYC).", "PBEsol+U search for the lowest filling of the orbitals (48 atoms, 8 k-points, spin-polarised, light settings): 2.1 min on 16 vCPUs (AMD EPYC).", "r²SCANh single point (24 atoms, 24 k-points, spin-polarised): 8.7 min on 16 vCPUs (Intel Xeon).", "r²SCANh single point (48 atoms, 12 k-points, spin-polarised): 11 min on 32 vCPUs (AMD EPYC).", "r²SCANh relaxation (24 atoms, 24 k-points, spin-polarised, 5 steps): 3.2 min on 16 vCPUs (Intel Xeon).", "r²SCANh relaxation (48 atoms, 12 k-points, spin-polarised, 6 steps): 2.0 min on 32 vCPUs (AMD EPYC).", "r²SCAN single point with band energies, 2 runs (24 atoms, 144 k-points, spin-polarised): 31 s (bands at 41 k-points) and 74 s (bands at 164 k-points) on 16 vCPUs (Intel Xeon).", "r²SCANh single point with band energies (24 atoms, 30 k-points, bands at 3 k-points, spin-polarised): 2.1 min on 16 vCPUs (Intel Xeon).", "Together these used 15 vCPU-hours."]}}